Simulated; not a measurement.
{"formula": "BiAsO4", "space_group": "P2_1/c", "property": "point defect", "of": {"defect": "Pb on Bi's site"}, "method": {"name": "DD-RSH-CAM supercell at one k-point, with the atoms held where r²SCAN left them after a search in PBEsol, and corrected for its size", "program": "VASP 6.6.1, with our DFT code for the band gap and the permittivities, and pydefect 0.10.1 for the correction", "known_error": "Four deep acceptors' levels were 0.4 to 1.2 eV deeper than measured."}, "notes": ["Charges from +1 to −1 were calculated, in a supercell of 72 atoms whose images lie 9.9 Å apart. There, at one mean-value k-point, away from Γ, VASP relaxed nine defect structures with PBEsol, and then, with r²SCAN, the best at each charge that the defect held. A relaxation stops, often at its first step in the second functional, once it is predicted to gain under 4 meV more in the first or 8 meV in the second, and that gain is counted. One that runs out of steps may have up to 50 meV left. The size correction (after Kumagai and Oba) uses a static permittivity of 23 to 73 by axis.", "VASP then ran DD-RSH-CAM on four of the defect's structures and on the perfect cell, with the atoms held. Those are the states that were stable in r²SCAN or might become so, and the hybrid hasn't tested any other charge. The valence-band top is the perfect cell's highest level, moved by r²SCAN's step from its k-point to the true top, and the gap of 5.8 eV is DD-RSH-CAM's by our DFT code. These values leave out spin–orbit coupling, which narrows the ground state's gap by 0.48 eV. DD-RSH-CAM's share of exact exchange falls from 100% at short range to 22% at long range, which is the inverse of the crystal's electronic permittivity, and is half way between at 0.4 Å.", "Spin–orbit coupling is left out, and could move a level in the 6p shell of Pb by half an eV or more, though hardly one in its 6s shell.", "Only the nearest neighbours are listed, so longer bonds may be left out.", "In our tests on nine oxides of Zn, Cd or main-group metals, DD-RSH-CAM's gap was always wider than the measured one, by 0.7 eV on average. So this gap may be too wide, and levels may lie nearer one edge or both than is given.", "The remaining notes are on the crystal's structure and ground state.", "With spin–orbit coupling a gap in r²SCAN is usually too narrow, so it needn't be nearer the real one than the gap without."], "caution": "Some of these results are doubtful; see the notes after them.", "structure": {"cell": {"a": 6.744, "b": 7.206, "c": 8.301, "beta": 126.66}, "sites": [["Bi", "4e", 0.1971, 0.1323, 0.2824], ["As", "4e", 0.3137, 0.6636, 0.202], ["O", "4e", 0.1347, 0.6433, 0.6124], ["O", "4e", 0.1629, 0.5035, 0.2372], ["O", "4e", 0.3599, 0.6018, 0.0267], ["O", "4e", 0.3878, 0.2076, 0.1084]], "relaxed_in": "r²SCAN", "starting_structure": "a measured one from the Crystallography Open Database"}, "values": {"host_band_gap_eV": 5.82, "stable_charges": null, "transition_levels": [{"charges": "+1/-1", "above_valence_band_eV": null, "below_conduction_band_eV": null}]}, "ground_state": {"method": "r²SCAN", "program": "our DFT code", "energy_above_hull_meV_per_atom": 0, "magnetic_order": "none"}, "notes_on_the_results": {"notes": ["The study in r²SCAN has these doubts. At a charge of +1, but for the move of the valence-band top to HSE06's, holes are bound hardly more deeply than in the perfect crystal, if at all, and may lie on the host. So that charge isn't counted. Whether a charge more positive than −1 is stable isn't known, since that turns on an energy that this method can't give. The hybrid ran only on its structures, so a level beside a charge of +1 isn't settled here either.", "As the Fermi level rises through the gap, the defect's charge seems to go from +1 to −1. (+1/−1) isn't settled, and came out 1.73 eV above the valence-band top and 4.09 eV below the conduction-band bottom. It takes more than one electron at once (negative U), and there the charge 0 lies 0.19 eV higher.", "Counting from the valence-band top, the study from r²SCAN's energies, in HSE06's gap of 4.8 eV, has (+1/−1) at 1.26 eV. That puts (+1/−1) 3.56 eV below HSE06's conduction-band bottom. Not all of that study's levels are settled.", "At a charge of −1, it has 8 O at 2.50 to 2.70 Å, where Bi had 8 O at 2.32 to 2.69 Å. At a charge of +1, it has 8 O at 2.26 to 2.51 Å, where Bi had 8 O at 2.32 to 2.69 Å.", "Another form of this crystal is 1 meV per atom lower, so this one may be unstable to a distortion that this supercell can't hold.", "The remaining notes are on the crystal's structure and ground state.", "Without spin–orbit coupling, a wide gap in r²SCAN of an oxide of Bi is typically within about 10% of the measured edge of absorption."]}, "run_times": {"this_property": ["Our DFT code, r²SCAN DFPT permittivity and Born charges with their ground state (24 atoms, 36 k-points, further k-points of its own for the field's response): 29 s on 16 vCPUs (AMD EPYC).", "Our DFT code, RPA@r²SCAN dielectric matrix at one q-point with its ground state (24 atoms, 2 k-points, 1,350 empty bands, 150 eV screening cutoff): 41 s on 16 vCPUs (AMD EPYC).", "Our DFT code, DD-RSH-CAM single point (24 atoms, 20 k-points): 73 s on 16 vCPUs (AMD EPYC).", "Our DFT code, DD-RSH-CAM's screened stand-in single point with band energies (24 atoms, 20 k-points, bands at 5 k-points): 2.1 min on 16 vCPUs (AMD EPYC).", "Our DFT code, r²SCAN single point (24 atoms, 36 k-points): 14 s on 4 vCPUs (AMD EPYC).", "Our DFT code, HSE06 single point with band energies (24 atoms, 20 k-points, bands at 5 k-points): 2.2 min on 16 vCPUs (AMD EPYC).", "Our DFT code, r²SCAN single point with band energies (24 atoms, 60 k-points, bands at 4 k-points): 23 s on 4 vCPUs (AMD EPYC).", "Our DFT code, r²SCAN DFPT Γ-point phonons, permittivity and Born charges with their ground state (24 atoms, 36 k-points, further k-points of its own for the field's response): 76 s on 16 vCPUs (AMD EPYC).", "pydefect, finite-size charge corrections, 17 runs: 2 to 4 s each on 4 vCPUs, summing to 44 s.", "Its runs, timed or not, include those on the perfect crystal, and the semilocal search for the defect's structures."]}}